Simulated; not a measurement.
{"formula": "CaCuF5", "space_group": "C2/c", "property": "altermagnetism and spin splitting", "method": {"name": "r²SCAN", "program": "dft", "known_error": "Its classing of a given order agreed with a second analysis for all 137 antiferromagnets in our tests, so it is as sure as the calculated order and structure."}, "notes": ["The remaining notes are on the crystal's structure and ground state.", "r²SCAN can choose the wrong magnetic order, or give one to a crystal that really has none."], "caution": "The crystal's structure or ground state is in some doubt; see the notes after the results.", "structure": {"cell": {"a": 8.902, "b": 6.374, "c": 7.491, "beta": 114.98}, "sites": [["Ca", "4e", 0, 0.454, 0.25], ["Cu", "4a", 0, 0, 0], ["F", "4e", 0, 0.0663, 0.25], ["F", "8f", 0.0132, 0.293, 0.9747], ["F", "8f", 0.2278, 0.0221, 0.6173]], "relaxed_in": "r²SCAN", "starting_structure": "a calculated one from the Alexandria database"}, "values": {"is_altermagnet": false, "largest_spin_moment_within_a_sphere_μB": 1.19, "best_other_order_less_best_altermagnet_meV_per_magnetic_atom": -1.8}, "ground_state": {"method": "r²SCAN", "program": "dft", "energy_above_hull_meV_per_atom": 9, "magnetic_order": "antiferromagnetic"}, "notes_on_the_results": {"notes": ["In the calculated order, spins are opposed in all of the Cu–Cu pairs at 3.75 Å. The real crystal's pattern can be another.", "It isn't an altermagnet, since a translation takes one spin's atoms to the other's, which makes the two spins' bands the same at every k-point. Of the orders that were searched, the best altermagnet lies 1.8 meV per Cu higher.", "The remaining notes are on the crystal's structure and ground state.", "The crystal's relaxation began in space group P-1 with 14 atoms in the primitive cell, and ended within 0.03 Å of the higher symmetry of space group C2/c.", "Without a U, the gap in r²SCAN of a compound with moments on an open d shell can be several times too narrow."]}}